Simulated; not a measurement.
{"material": "amorphous Ge₁₇Se₅₅Te₂₈", "nominal_atomic_percent": {"Ge": 17.0, "Se": 55.0, "Te": 28.0}, "how_its_cells_were_made": "A learned potential (a NEP) cooled 6 melts of about 100 atoms (starting temperature 1200 K) at 0.7 K/ps, under 0.3 GPa, and another, PET-MAD, annealed them. VASP, in r²SCAN+rVV10 without spin, then relaxed each glass's atoms and volume at 0 K. The melts were cooled under a load, which was chosen to bring six trial glasses near their measured densities. So fast a quench leaves more disorder than a real glass has, and the composition may really crystallise or unmix.", "cells": 6, "density": {"method": "The volume that VASP's r²SCAN+rVV10 gave after the learned potential's quench.", "known_error": "It was about 4% under the measured density in 32 chalcogenide glasses and films.", "g_per_cm3": 4.66}, "thermal_conductivity": {"method": "Calculated by the harmonic theory of Allen and Feldman, in r²SCAN+rVV10 without spin, by our plane-wave PAW DFT code. That relaxed each cell's atoms again at its volume, to 0.003 eV/Å, and found its force constants by perturbation theory, at 300 eV and Γ. They were interpolated to 4×4×4 wavevectors, with the long-ranged forces of the Born charges. Those forces are left out in cells 1, 2 and 6, where the filled and empty levels at that k-point, which may be a defect's, lie within 0.5 eV, and the levels there are smeared by 0.05 eV. A mode's diffusivity sums its couplings to the others by the heat flux, and we gave that sum's delta function a Gaussian's standard deviation of 0.33 to 0.34 meV, which is four spacings of the lower half of the modes. The modes have Bose–Einstein statistics, and the structure is frozen at every temperature. Anharmonicity, the long free paths of sound waves, any electrons' heat and a film's interfaces are left out.", "known_error": "It usually reads low, and it failed its check on changes. For about 35 chalcogenide glasses and films at room temperature, it gave a median of about 0.75 of the measured value, and 0.6 to 1.15 for eight in ten. Most bulk selenides read about 0.7, as did Ge₂Sb₂Te₅, the best-measured film, while one laboratory's films and two Te-rich glasses mostly read high. It followed the changes among bulk Ge–Ga–Se glasses, but among like tellurides it did worse than assuming none. Other temperatures are unchecked, and many such glasses soften or crystallise below 600 K.", "numerical_tests": "In tests on about ten chalcogenide cells, another k-point moved the value at 300 K by up to 4%, and the recommended 500 eV by about 1% at most. Leaving out the Born charges' forces lowered it by 2 to 6%. VASP's force constants, with our own sum, gave 7% more in one cell. Twice the atoms moved GeSe₂'s by −1 ± 3%.", "at_300_k_w_per_m_k": 0.123, "its_standard_error_over_the_cells": 0.003, "by_cell_at_300_k_w_per_m_k": {"1": 0.119, "2": 0.115, "3": 0.129, "4": 0.129, "5": 0.118, "6": 0.128}, "thermal_diffusivity_at_300_k_mm2_per_s": 0.101, "by_temperature_w_per_m_k": {"100 K": 0.114, "150 K": 0.119, "200 K": 0.121, "250 K": 0.122, "300 K": 0.123, "400 K": 0.123, "500 K": 0.124, "600 K": 0.124}}, "minimum_thermal_conductivity": {"method": "Cahill and Pohl's formula, for comparison, with the speeds of sound from Voigt's averages of VASP's r²SCAN+rVV10 elastic constants. For those a learned potential proposed how the ions follow a strain.", "known_error": "It reads high. For about 35 chalcogenides, the value at 300 K was a median 1.3 times the measured one, and 1.1 to 2.1 for eight in ten. Such cells' Young's moduli average about 14% under the measured ones, so the speeds are probably a little low.", "longitudinal_and_transverse_speeds_km_per_s": [2.12, 1.16], "at_300_k_w_per_m_k": 0.24, "at_high_temperature_w_per_m_k": 0.24}, "thermodynamics": {"method": "Our harmonic sums over the same r²SCAN+rVV10 modes of our DFT code, at constant volume.", "known_error": "They weren't checked against measurements. They leave out anharmonicity, expansion, the glass transition and the configurational entropy.", "heat_capacity_j_per_g_k": {"100 K": 0.199, "150 K": 0.231, "200 K": 0.247, "250 K": 0.256, "300 K": 0.26, "400 K": 0.266, "500 K": 0.268, "600 K": 0.269}, "vibrational_entropy_at_300_k_j_per_k_and_mole_of_atoms": 44.0, "zero_point_energy_mev_per_atom": 24.3}, "vibrations": {"method": "Our sums over the same harmonic r²SCAN+rVV10 modes and Allen–Feldman diffusivities of our DFT code, with the cells pooled. A participation ratio is 1 where all atoms share a mode's energy equally.", "known_error": "They weren't checked against measurements. In four cells of various glasses, VASP's wavenumbers agreed within about 5 cm⁻¹ (root mean square). So small a cell describes the lowest band poorly, and overstates a localised mode's participation ratio.", "columns": ["per cent of the modes", "their mean diffusivity in mm²/s", "per cent of the conductivity at 300 K", "their mean participation ratio at Γ", "per cent of the infrared intensity at Γ, by the Born charges of cells 3, 4 and 5"], "by_wavenumber_per_cm": {"0 to 20": [3.5, 0.401, 14.4, 0.39, 1.1], "20 to 40": [10.7, 0.246, 27.3, 0.44, 2.3], "40 to 60": [12.0, 0.179, 22.2, 0.43, 3.7], "60 to 80": [12.4, 0.126, 16.0, 0.42, 5.2], "80 to 100": [10.7, 0.089, 9.7, 0.38, 4.8], "100 to 120": [8.2, 0.055, 4.5, 0.29, 4.9], "120 to 140": [3.6, 0.03, 1.1, 0.17, 4.0], "140 to 160": [3.0, 0.011, 0.3, 0.08, 3.7], "160 to 180": [3.8, 0.013, 0.5, 0.08, 5.8], "180 to 200": [6.4, 0.016, 1.0, 0.11, 7.5], "200 to 220": [5.2, 0.01, 0.5, 0.08, 3.7], "220 to 240": [3.6, 0.004, 0.1, 0.05, 3.2], "240 to 260": [4.3, 0.015, 0.6, 0.1, 17.1], "260 to 280": [5.4, 0.02, 1.0, 0.11, 16.6], "280 to 300": [4.5, 0.015, 0.6, 0.1, 10.9], "300 to 320": [2.7, 0.01, 0.2, 0.08, 5.6]}}, "dielectric_response": {"method": "Perturbation theory in r²SCAN+rVV10 by our DFT code, on one shifted k-point, with the ions' part from the harmonic modes at Γ. One soft mode can dominate that part in a cell, so these are medians over cells 3, 4 and 5.", "known_error": "These weren't checked against measurements, and defect levels in a quenched cell's gap can inflate them. In 99 chalcogenide cells the electronic constant was a median 6% above that of a method in VASP, and the static one 9%. In cells 3, 4 and 5, the program warned that the k-points may be too few for this response.", "electronic_dielectric_constant": 9.01, "static_dielectric_constant": 15.2, "mean_born_charges_e": {"Ge": 2.55, "Se": -1.13, "Te": 0.65}}, "run_times": ["r²SCAN+rVV10 relaxation, perturbation theory and Allen–Feldman sums in our DFT code, 3 runs (100 atoms): 2,331 to 2,998 s each on 16 vCPUs (AMD EPYC).", "r²SCAN+rVV10 relaxation, perturbation theory with a field and Allen–Feldman sums in our DFT code, 3 runs (100 atoms): 1,516 to 3,068 s each on 16 vCPUs (AMD EPYC)."]}